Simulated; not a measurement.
{"formula": "Cs2ReF7", "space_group": "C2/c", "property": "band gap", "method": {"name": "HSE06, without phonons or spin–orbit coupling", "program": "dft", "known_error": "In our one test on a magnet of a 4d or 5d metal HSE06's gap was about 2 eV wider than the measured one, and in 44 magnetic insulators of 3d metals it missed by 0.7 eV on average."}, "notes": ["The least direct gap is taken within one spin.", "Excitations within a partly filled d shell can absorb light far below this gap.", "Spin–orbit coupling, which is left out, may change this gap.", "Coordinates of k are in the reciprocal axes of the conventional cell.", "The remaining notes are on the crystal's structure and ground state.", "The magnetic orders were compared without spin–orbit coupling, which is strong on Re, and can change which is lowest.", "r²SCAN can choose the wrong magnetic order, or give one to a crystal that really has none."], "caution": "The crystal's structure or ground state is in some doubt; see the notes after the results.", "structure": {"cell": {"a": 15.267, "b": 6.479, "c": 10.421, "beta": 134.1}, "sites": [["Cs", "8f", 0.1686, 0.0463, 0.254], ["Re", "4e", 0, 0.529, 0.25], ["F", "4e", 0, 0.8299, 0.25], ["F", "8f", 0.0707, 0.2838, 0.4042], ["F", "8f", 0.0762, 0.3801, 0.9854], ["F", "8f", 0.1577, 0.4629, 0.8233]], "relaxed_in": "r²SCAN", "starting_structure": "a calculated one from the Alexandria database"}, "values": {"band_gap_eV": 3.61, "gap_type": "between opposite spins", "valence_top_at": "Γ", "conduction_bottom_at": "zone-boundary point k = (0.5, 0.5, 0)", "least_direct_gap_eV": 4.44, "least_direct_gap_at": "zone-boundary point k = (1, 0, 0)", "band_gap_with_spin_orbit_eV": null}, "ground_state": {"method": "r²SCAN", "program": "dft", "energy_above_hull_meV_per_atom": 10, "band_gap_eV": 2.15, "band_gap_with_spin_orbit_eV": 1.99, "magnetic_order": "ferromagnetic", "kind_of_order_is_decided_in_this_method": false}, "notes_on_the_results": {"notes": ["The valence top is in the majority spin, and the conduction bottom in the other.", "HSE06 with spin–orbit coupling isn't set up here for magnets. The change that the coupling makes in r²SCAN would leave a gap of 3.46 eV, but what it does to this partly filled shell there needn't hold in HSE06.", "The remaining notes are on the crystal's structure and ground state.", "The magnetic order is undecided, since the lowest states are too close to rank with confidence."]}, "run_times": {"this_property": ["HSE06 single point with band energies (20 atoms, 24 k-points, bands at 5 k-points, spin-polarised): 97 s on 16 vCPUs (Intel Xeon)."]}}